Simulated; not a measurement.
{"property": "how strain changes a point defect's energies", "host": "fcc Al", "formula": "Al", "defect": "Rh on a site of Al", "symbol": "Rh_Al", "method": "Plane-wave PAW DFT, in a supercell of 108 sites with 8×8×8 k-points, Methfessel–Paxton smearing of 0.2 eV and the defect's own symmetry, at 0 K and without vibrations, dispersion or spin–orbit coupling. It started on that site and was rattled and relaxed, and no other site was searched. PBEsol relaxed the atoms to 0.005 eV/Å without strain, and to 0.01 at each strain of the series. r²SCAN and RPBE each moved the atoms again, without strain. Each method has its own lattice and elastic constants, and its cutoff's middle is 390 eV in PBEsol, 450 eV in r²SCAN and 390 eV in RPBE. Each relaxed cell was searched for lower electronic states of that symmetry. A strained one starts from the unstrained structure and magnetic order, so another form may come lower under strain. Dipoles come from the stress less the perfect supercell's, averaged over the defect's own symmetry.", "known_error": "On about 4×4×4 k-points the main method (PBEsol, or RPBE in Fe, Co and Ni) missed 63 measured volumes of solutes and vacancies in elemental metals by just over 25% of their mean size on average, with every clear sign right, which narrowly fails a mark that was set beforehand. It was worst in iron and for both vacancies that were checked, whose contractions came out about twice the measured ones. No compound was checked. The series' departures from straight lines depend on the k-mesh, and are unsure.", "definitions": "Strain and stress are positive in tension. The conventional cell's a lies along x and its b in the plane of x and y, and tensors are listed as xx, yy, zz, yz, xz and xy. The elastic dipole is minus the formation energy's slope in the strain, with the atoms' chemical potentials fixed. The relaxation volume is that energy's slope in the pressure, where 1 Å³ is 6.24 meV/GPa. It's the crystal's change of volume at a fixed number of sites. An atom's listed neighbours are only its nearest, and may leave out bonds that are over about a tenth longer. Under biaxial strain the crystal is a film on the named plane with a free face, and under uniaxial stress a bar along the named direction with free sides, both by linear elasticity.", "notes": [], "host_crystal": {"space_group": "Fm-3m", "a_b_c_Å": {"PBEsol": [4.015, 4.015, 4.015], "r²SCAN": [3.994, 3.994, 3.994], "RPBE": [4.065, 4.065, 4.065]}, "volume_per_atom_Å3": {"PBEsol": 16.18, "r²SCAN": 15.93, "RPBE": 16.8}, "bulk_modulus_GPa": {"PBEsol": 82, "r²SCAN": 92, "RPBE": 76}, "elastic_constants_in_PBEsol_GPa": {"C11": 118, "C12": 64, "C44": 36}}, "structure_in_PBEsol": {"point_group_within_0.04_Å": "m-3m", "in_words": "One Rh has 12 Al at 2.77 Å, and lies on a site of Al, which in the perfect crystal has 12 neighbours at a mean 2.84 Å.", "nearest_atoms_Å": ["Rh 0.00 0.00 0.00", "Al 1.96 1.96 0.00", "Al 1.96 0.00 1.96", "Al 1.96 0.00 -1.96", "Al -1.96 1.96 0.00", "Al -1.96 -1.96 0.00", "Al 0.00 -1.96 -1.96", "Al -1.96 0.00 1.96", "Al 0.00 1.96 1.96", "Al 0.00 -1.96 1.96", "Al 1.96 -1.96 0.00", "Al -1.96 0.00 -1.96", "Al 0.00 1.96 -1.96"]}, "Bader_charges_and_volumes_in_PBEsol": "Rh -2.27 e and 25.2 Å³", "elastic_dipole_eV": {"PBEsol": [-4.8, -4.8, -4.8, 0.0, 0.0, 0.0], "r²SCAN": [-4.1, -4.1, -4.1, 0.0, 0.0, 0.0], "RPBE": [-4.4, -4.4, -4.4, 0.0, 0.0, 0.0]}, "relaxation_volume_Å3": {"PBEsol": -9.4, "r²SCAN": -7.1, "RPBE": -9.3}, "slopes_of_the_formation_energy": {"meV_per_%_of_biaxial_strain": {"(1 1 1)": {"PBEsol": 54, "r²SCAN": 48, "RPBE": 48}}, "meV_per_%_of_strain_under_uniaxial_stress": {"[1 0 0]": {"PBEsol": 14, "r²SCAN": 14, "RPBE": 13}}}, "agreement_of_the_methods": "Each of the defect's volumes and slopes has 3 methods. Of the 3 that aren't close to zero, they agree on every sign, and their range is a median 11% of the largest size.", "series_in_PBEsol": {"hydrostatic_pressure": {"volume_change_%": [-1.5, 0.0, 1.5], "pressure_GPa": [1.28, 0.0, -1.19], "defect": {"change_in_formation_energy_meV": [-71, 0, 73], "mean_distance_from_Rh_to_its_12_nearest_Al_Å": [2.759, 2.77, 2.78]}}, "biaxial_strain_on_(1 1 1)": {"strain_%": [-2.0, -1.0, 0.0, 1.0, 2.0], "stress_GPa": [-3.16, -1.48, 0.0, 1.28, 2.36], "volume_change_per_unit_strain": 1.12, "defect": {"change_in_formation_energy_meV": [-82, -47, 0, 60, 112], "mean_distance_from_Rh_to_its_12_nearest_Al_Å": [2.756, 2.763, 2.77, 2.777, 2.786]}}, "uniaxial_stress_along_[1 0 0]": {"strain_%": [-1.0, 0.0, 1.0], "stress_GPa": [-0.74, 0.0, 0.73], "volume_change_per_unit_strain": 0.3, "defect": {"change_in_formation_energy_meV": [-9, 0, 22], "mean_distance_from_Rh_to_its_12_nearest_Al_Å": [2.768, 2.77, 2.772]}}}, "run_times": ["PBEsol relaxation, in the DFT code (108 atoms): 34 s on 16 vCPUs (AMD EPYC 9755).", "PBEsol relaxation and search for lower states of the perfect supercell, in the DFT code (108 atoms): 41 s on 16 vCPUs (AMD EPYC).", "PBEsol relaxation and search for lower states, in the DFT code (108 atoms): 226 s on 16 vCPUs (Intel Xeon).", "PBEsol relaxations and searches for lower states under strain of the perfect supercell, in the DFT code, 3 runs (108 atoms): 75 to 304 s each on 16 vCPUs (AMD EPYC).", "PBEsol relaxations and searches for lower states under strain, in the DFT code, 3 runs (108 atoms): 285 to 2,328 s each on 16 vCPUs (AMD EPYC, Intel Xeon).", "r²SCAN relaxation and search for lower states of the perfect supercell, in the DFT code (108 atoms): 57 s on 16 vCPUs (AMD EPYC).", "r²SCAN relaxation and search for lower states, in the DFT code (108 atoms): 235 s on 16 vCPUs (Intel Xeon).", "RPBE relaxation and search for lower states of the perfect supercell, in the DFT code (108 atoms): 39 s on 16 vCPUs (AMD EPYC).", "RPBE relaxation and search for lower states, in the DFT code (108 atoms): 84 s on 16 vCPUs (AMD EPYC)."]}